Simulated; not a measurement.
{"formula": "CrCo2B4", "space_group": "Immm", "property": "relaxed structure and formation energy", "method": {"name": "r²SCAN", "program": "dft", "known_error": "On magnetic metals in our tests, it missed measured formation enthalpies by 0.08 eV per atom and volumes by 2% on average. Its competing phases and elements may have used any of our builds. Put on one zero, their energies agreed within 0.13 meV per atom in nine of ten, but about one magnetic run in fifty ended in another state."}, "notes": ["A learned potential took the relaxation's first steps, and DFT finished it. No distortion of lower symmetry was looked for, except any that an order of spins or orbitals brings, so the crystal may be unstable against one.", "The hull is built from a list of measured and predicted phases of these elements, in the same method. Most of those were relaxed by a learned potential and then loosely by DFT, which in a few left the potential's cell as it was.", "In our tests the cohesive energies of 22 transition metals missed by 0.4 eV per atom on average, and a compound carries its elements' errors in proportion.", "The states at the Fermi level are averaged over about 0.1 eV.", "A label such as B1 counts that element's sites, in the structure's order.", "Our list of phases has no other structure of this formula, so none was compared.", "r²SCAN puts the magnetic metals Cr, Fe and Co too low in energy beside many of their compounds, so one that has been made can seem unstable, most of all where that element is among its competing phases. In our tests, the formation energies of CoSb, Co₂P, Zr₂Co, HfCo₂, FeGe, FeSi and Cr₃Si lay about 0.1 to 0.2 eV per atom above measured ones, but those of Pt's alloys with Cr or Fe (CrPt₃, FePt, FePt₃ and Fe₃Pt) lay about as far below.", "r²SCAN can give a metal moments that are too large, or that the real one lacks, and can choose the wrong order."], "structure": {"cell": {"a": 2.914, "b": 2.976, "c": 12.203}, "sites": [["Cr", "2a", 0, 0, 0], ["Co", "4j", 0.5, 0, 0.3156], ["B", "4i", 0, 0, 0.4294], ["B", "4j", 0.5, 0, 0.1489]], "relaxed_in": "r²SCAN", "before_relaxation": {"source": "a calculated one, made by putting other elements into a structure from the Materials Project or the Crystallography Open Database and relaxing it with the learned potential PET-OMat", "space_group": "Immm", "cell": {"a": 2.913, "b": 3, "c": 12.279}, "sites": [["Cr", "2a", 0, 0, 0], ["Co", "4j", 0.5, 0, 0.3158], ["B", "4i", 0, 0, 0.4298], ["B", "4j", 0.5, 0, 0.1481]]}}, "values": {"formation_energy_eV_per_atom": -0.312, "energy_above_hull_meV_per_atom": 3, "cohesive_energy_eV_per_atom": 5.7, "band_gap_eV": 0.0, "states_at_fermi_level_per_eV_per_atom": 0.24, "unenhanced_sommerfeld_coefficient_mJ_per_K2_per_mol_of_atoms": 0.56, "density_g_per_cm3": 6.69, "volume_Å3_per_atom": 7.56, "magnetic_order": "antiferromagnetic", "kind_of_order_is_decided_in_this_method": true, "net_moment_μB_per_formula_unit": 0.0, "dimensions_of_bonding": 3, "is_polar": false, "nearest_neighbours_Å": {"B–B": 1.72, "Co–B": 2.01, "Cr–B": 2.25}, "neighbours": {"Cr": "12 B (8 at 2.25 and 4 at 2.33 Å), 4 Co at 2.70 Å and 4 Cr (2 at 2.91 and 2 at 2.98 Å)", "Co": "7 B (2 at 2.01, 1 at 2.03 and 4 at 2.13 Å), 4 Co at 2.63 Å and 2 Cr at 2.70 Å", "B1": "3 B (1 at 1.72 and 2 at 1.77 Å), 2 Co at 2.01 Å and 4 Cr at 2.25 Å", "B2": "2 B at 1.77 Å (115° apart), 5 Co (1 at 2.03 and 4 at 2.13 Å) and 2 Cr at 2.33 Å"}, "lowest_mixture_of_other_formulas": [{"formula": "CoB", "space_group": "Pnma", "share_of_atoms": 0.571, "formation_energy_eV_per_atom": -0.287, "structure_is_from": "the Materials Project"}, {"formula": "CrB2", "space_group": "P6/mmm", "share_of_atoms": 0.429, "formation_energy_eV_per_atom": -0.351, "structure_is_from": "the Materials Project"}], "energy_above_that_mixture_meV_per_atom": 3}, "notes_on_the_results": {"notes": ["The formation energy is relative to antiferromagnetic bcc Cr, ferromagnetic fcc Co (lower in r²SCAN than its usual form) and α-rhombohedral B.", "The relaxed crystal is itself among the listed phases, one built by analogy.", "It has no gap, as the valence and conduction bands overlap, by at least 0.63 eV."]}, "run_times": {"relaxation_and_ground_state": ["The learned potential PET-OMat, first guess at the structure, which DFT may not use (7 atoms): 8 s on 4 vCPUs (AMD EPYC).", "r²SCAN single point, 19 runs: from 6 s (7 atoms, 576 k-points, light settings) to 1.9 min (28 atoms, 144 k-points, spin-polarised, light settings) on 4 vCPUs, summing to 9.9 min.", "r²SCAN relaxation, 6 runs (spin-polarised): from 24 s (7 atoms, 675 k-points, 6 steps) to 80 s (7 atoms, 576 k-points, 9 steps) on 4 vCPUs (Intel Xeon), summing to 5.3 min.", "r²SCAN relaxation (7 atoms, 675 k-points, spin-polarised, 6 steps): 6 s on 16 vCPUs (Intel Xeon 6975P-C).", "r²SCAN single point (14 atoms, 288 k-points, spin-polarised, light settings): 69 s on 4 vCPUs (Intel Xeon 6975P-C).", "r²SCAN single point with band energies, 2 runs (14 atoms, 972 k-points, spin-polarised): 3 s (bands at 41 k-points) and 4 s (bands at 577 k-points) on one H100 GPU.", "r²SCAN single point with band energies (14 atoms, 972 k-points, bands at 52 k-points, spin-polarised): 34 s on 4 vCPUs (Intel Xeon 6975P-C).", "Together these used 70 vCPU-minutes and 7 s of an H100."]}}